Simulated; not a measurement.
{"formula": "ScZr4Pd5", "space_group": "P4/mmm", "property": "relaxed structure and formation energy", "method": {"name": "r²SCAN", "program": "dft", "known_error": "On alloys and other crystals with few anions or none in our tests, it missed measured formation enthalpies by 0.05 eV per atom and volumes by 1.5% on average. Its competing phases and elements may have used any of our builds. Put on one zero, their energies agreed within 0.13 meV per atom in nine of ten, but about one magnetic run in fifty ended in another state."}, "notes": ["The hull is built from a list of measured and predicted phases of these elements, in the same method. Most of those were relaxed by a learned potential and then loosely by DFT, which in a few left the potential's cell as it was.", "In our tests the cohesive energies of 22 transition metals missed by 0.4 eV per atom on average, and a compound carries its elements' errors in proportion.", "The states at the Fermi level are averaged over about 0.1 eV.", "A label such as Zr1 counts that element's sites, in the structure's order.", "The formation energy is relative to hcp Sc (ferromagnetic in r²SCAN, unlike the real metal; the moments lower that metal by about 40 meV per Sc atom), ω-Zr (lower in r²SCAN than its usual form) and fcc Pd (ferromagnetic in r²SCAN, unlike the real metal; the moments lower that metal by about 10 meV per Pd atom).", "Our list of phases has no other structure of this formula, so none was compared."], "caution": "Some of these results are doubtful; see the notes after them.", "structure": {"cell": {"a": 3.253, "c": 17.407}, "sites": [["Sc", "1a", 0, 0, 0], ["Zr", "2g", 0, 0, 0.1972], ["Zr", "2g", 0, 0, 0.3992], ["Pd", "1d", 0.5, 0.5, 0.5], ["Pd", "2h", 0.5, 0.5, 0.0946], ["Pd", "2h", 0.5, 0.5, 0.2998]], "relaxed_in": "r²SCAN", "before_relaxation": {"source": "a calculated one from the Alexandria database", "space_group": "P4/mmm", "cell": {"a": 3.356, "c": 16.683}, "sites": [["Sc", "1a", 0, 0, 0], ["Zr", "2g", 0, 0, 0.1993], ["Zr", "2g", 0, 0, 0.3995], ["Pd", "1d", 0.5, 0.5, 0.5], ["Pd", "2h", 0.5, 0.5, 0.0981], ["Pd", "2h", 0.5, 0.5, 0.299]]}}, "values": {"formation_energy_eV_per_atom": -0.642, "energy_above_hull_meV_per_atom": 83, "cohesive_energy_eV_per_atom": 5.37, "band_gap_eV": 0.0, "states_at_fermi_level_per_eV_per_atom": 0.88, "unenhanced_sommerfeld_coefficient_mJ_per_K2_per_mol_of_atoms": 2.07, "density_g_per_cm3": 8.49, "volume_Å3_per_atom": 18.42, "magnetic_order": "antiferromagnetic", "kind_of_order_is_decided_in_this_method": false, "net_moment_μB_per_formula_unit": 0.0, "dimensions_of_bonding": 3, "is_polar": false, "nearest_neighbours_Å": {"Sc–Pd": 2.83, "Zr–Pd": 2.88}, "neighbours": {"Sc": "8 Pd at 2.83 Å, 4 Sc at 3.25 Å and 2 Zr at 3.43 Å", "Zr1": "8 Pd at 2.91 Å, 5 Zr (4 at 3.25 and 1 at 3.52 Å) and 1 Sc at 3.43 Å", "Zr2": "8 Pd (4 at 2.88 and 4 at 2.89 Å) and 6 Zr (4 at 3.25, 1 at 3.51 and 1 at 3.52 Å)", "Pd1": "8 Zr at 2.89 Å and 4 Pd at 3.25 Å", "Pd2": "4 Sc at 2.83 Å, 4 Zr at 2.91 Å and 5 Pd (4 at 3.25 and 1 at 3.29 Å)", "Pd3": "8 Zr (4 at 2.88 and 4 at 2.91 Å) and 4 Pd at 3.25 Å"}, "lowest_mixture_of_other_formulas": [{"formula": "ZrPd", "space_group": "Cmcm", "share_of_atoms": 0.8, "formation_energy_eV_per_atom": -0.68, "structure_is_from": "the Materials Project"}, {"formula": "ScPd", "space_group": "Pm-3m", "share_of_atoms": 0.2, "formation_energy_eV_per_atom": -0.908, "structure_is_from": "the Materials Project"}], "energy_above_that_mixture_meV_per_atom": 83}, "notes_on_the_results": {"notes": ["DFT reaches this structure both by itself and after a learned potential has taken the relaxation's first steps. No distortion of lower symmetry was looked for, except any that an order of spins or orbitals brings, so the crystal may be unstable against one.", "The magnetic order is undecided, since the lowest states are too close to rank with confidence. DFT often gives a metal weak moments that the real one lacks, so this one's may not be real."]}, "run_times": {"relaxation_and_ground_state": ["The learned potential PET-MAD, first guess at the structure, which DFT may not use (10 atoms): 15 s on 4 vCPUs (AMD EPYC).", "r²SCAN single point, 12 runs: from 11 s (10 atoms, 50 k-points, spin-polarised) to 92 s (20 atoms, 81 k-points, spin-polarised, light settings) on 4 vCPUs, summing to 6.8 min.", "r²SCAN single point, 11 runs (spin-polarised): from 12 s (20 atoms, 128 k-points, light settings) to 3.0 min (40 atoms, 72 k-points, light settings) on 16 vCPUs, summing to 6.8 min.", "r²SCAN relaxation, 4 runs (10 atoms): from 14 s (256 k-points, 7 steps) to 35 s (484 k-points, spin-polarised, 5 steps) on 16 vCPUs (AMD EPYC), summing to 83 s.", "r²SCAN relaxation, 2 runs (10 atoms, 72 k-points, spin-polarised, 7 steps): 36 s each on 4 vCPUs (Intel Xeon).", "r²SCAN single point with band energies (10 atoms, 484 k-points, bands at 141 k-points, spin-polarised): 34 s on 16 vCPUs (AMD EPYC).", "Together these used 2.9 vCPU-hours."]}}